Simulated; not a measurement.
{"formula": "Ca2MgReN4", "space_group": "Pmn2_1", "property": "relaxed structure and formation energy", "method": {"name": "r²SCAN", "program": "dft", "known_error": "On compounds other than oxides and halides in our tests, it missed measured formation enthalpies by 0.06 eV per atom and volumes by 1.6% on average. Its competing phases and elements may have used any of our builds. Put on one zero, their energies agreed within 0.13 meV per atom in nine of ten, but about one magnetic run in fifty ended in another state."}, "notes": ["A learned potential took the relaxation's first steps, and DFT finished it. No distortion of lower symmetry was looked for, except any that an order of spins or orbitals brings, so the crystal may be unstable against one.", "The values with spin–orbit coupling rest on a further run, with no atom moved and the spins started along c. All the others leave it out.", "The hull is built from a list of measured and predicted phases of these elements, in the same method. Most of those were relaxed by a learned potential and then loosely by DFT, which in a few left the potential's cell as it was.", "In our tests the cohesive energies of 22 transition metals missed by 0.4 eV per atom on average, and a compound carries its elements' errors in proportion.", "A label such as N1 counts that element's sites, in the structure's order.", "The formation energy is relative to fcc Ca, hcp Mg, hcp Re and N₂ molecules.", "Our list of phases has no other structure of this formula, so none was compared.", "Its gap is called direct or indirect in the zone of the magnetic cell, which is twice as large as the crystal's primitive cell and folds its bands.", "r²SCAN can choose the wrong magnetic order, or give one to a crystal that really has none."], "caution": "Some of these results are doubtful; see the notes after them.", "structure": {"cell": {"a": 7.135, "b": 6.261, "c": 5.514}, "sites": [["Ca", "4b", 0.2441, 0.1761, 0], ["Mg", "2a", 0, 0.3546, 0.4912], ["Re", "2a", 0, 0.6701, 0.9821], ["N", "2a", 0, 0.4035, 0.1202], ["N", "2a", 0, 0.6545, 0.651], ["N", "4b", 0.232, 0.8004, 0.0583]], "relaxed_in": "r²SCAN", "before_relaxation": {"source": "a calculated one from the Alexandria database", "space_group": "Pmn2_1", "cell": {"a": 7.205, "b": 6.338, "c": 5.568}, "sites": [["Ca", "4b", 0.2469, 0.1762, 0], ["Mg", "2a", 0, 0.3418, 0.4891], ["Re", "2a", 0, 0.6672, 0.9801], ["N", "2a", 0, 0.4021, 0.118], ["N", "2a", 0, 0.6385, 0.6513], ["N", "4b", 0.2241, 0.8048, 0.0603]]}}, "values": {"formation_energy_eV_per_atom": -0.894, "energy_above_hull_meV_per_atom": 46, "cohesive_energy_eV_per_atom": 4.97, "band_gap_eV": 0.27, "gap_is_direct": false, "least_direct_gap_eV": 0.34, "density_g_per_cm3": 4.67, "volume_Å3_per_atom": 15.39, "magnetic_order": "antiferromagnetic", "kind_of_order_is_decided_in_this_method": true, "net_moment_μB_per_formula_unit": 0.0, "formation_energy_with_spin_orbit_eV_per_atom": -0.887, "band_gap_with_spin_orbit_eV": 0.21, "dimensions_of_bonding": 3, "is_polar": true, "nearest_neighbours_Å": {"Re–N": 1.83, "Mg–N": 2.07, "Ca–N": 2.27}, "neighbours": {"Ca": "5 N (4 at 2.27 to 2.45 and 1 at 3.09 Å) [distorted CaN₅ trigonal bipyramid]", "Mg": "4 N (2 at 2.07 and 2 at 2.18 Å) [MgN₄ tetrahedron, angles 104 to 123°]", "Re": "4 N (2 at 1.83 and 2 at 1.89 Å) [ReN₄ tetrahedron, angles 104 to 122°]", "N1": "1 Re at 1.83 Å, 1 Mg at 2.07 Å and 2 Ca at 2.35 Å", "N2": "1 Re at 1.83 Å, 1 Mg at 2.07 Å and 2 Ca at 2.27 Å", "N3": "1 Re at 1.89 Å, 1 Mg at 2.18 Å and 3 Ca (1 at 2.38, 1 at 2.45 and 1 at 3.09 Å)"}, "shortest_distances_of_other_pairs_Å": {"Mg–Re": 3.35, "Ca–Re": 3.37, "Ca–Mg": 3.41, "Ca–Ca": 3.48}, "lowest_mixture_of_other_formulas": [{"formula": "Ca2ReN3", "space_group": "C2/c", "share_of_atoms": 0.375, "formation_energy_eV_per_atom": -0.95, "structure_is_from": "Alexandria"}, {"formula": "Mg4ReN5", "space_group": "P-1", "share_of_atoms": 0.312, "formation_energy_eV_per_atom": -0.832, "structure_is_from": "our own calculations"}, {"formula": "Ca4ReN5", "space_group": "I4", "share_of_atoms": 0.312, "formation_energy_eV_per_atom": -1.036, "structure_is_from": "Alexandria"}], "energy_above_that_mixture_meV_per_atom": 46}, "notes_on_the_results": {"notes": ["Through its 5 N, Ca shares edges with 2 Ca, 1 Mg and 1 Re, and corners with 4 Ca (Ca–N–Ca 96 to 171°), 3 Mg and 3 Re. Through its 4 N, Mg shares edges with 2 Ca, and corners with 6 Ca and 4 Re. Through its 4 N, Re shares edges with 2 Ca, and corners with 6 Ca and 4 Mg.", "Spin–orbit coupling changes the gap by at most a third, and on average narrows the direct gaps by under a third of the least one, so the bands are taken not to be inverted by it.", "In r²SCAN, a gap as narrow as this crystal's is often half the real one, or less."]}, "run_times": {"relaxation_and_ground_state": ["The learned potential PET-MAD, first guess at the structure, which DFT may not use (16 atoms): 11 s on 4 vCPUs (AMD EPYC).", "r²SCAN single point, 9 runs: from 18 s (16 atoms, 48 k-points, light settings) to 53 s (32 atoms, 24 k-points, spin-polarised, light settings) on 4 vCPUs, summing to 4.8 min.", "r²SCAN single point, 9 runs (spin-polarised): from 8 s (32 atoms, 24 k-points, light settings) to 47 s (32 atoms, 80 k-points) on 16 vCPUs, summing to 3.4 min.", "r²SCAN relaxation, 4 runs: from 23 s (16 atoms, 160 k-points, 4 steps) to 49 s (16 atoms, 160 k-points, spin-polarised, 8 steps) on 16 vCPUs (Intel Xeon), summing to 2.1 min.", "r²SCAN single point with band energies, 4 runs (32 atoms, spin-polarised): from 27 s (80 k-points, bands at 7 k-points) to 2.6 min (80 k-points, bands at 86 k-points) on 16 vCPUs, summing to 4.1 min.", "r²SCAN+SOC single point with band energies, 2 runs (32 atoms, 24 k-points): 31 s (bands at 13 k-points) and 1.7 min (with a search for the band edges over many further k-points) on 16 vCPUs.", "Together these used 3.5 vCPU-hours."]}}